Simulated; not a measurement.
{"formula": "Hf2Cu2Al", "space_group": "P4/mbm", "property": "optical response and colour of a metal", "method": {"name": "r²SCAN", "program": "dft", "known_error": "In our tests on 21 metals, its reflectance near 633 nm missed the measured one by 4 percentage points in the median, but by 19 to 28 in copper, TiN and AuAl₂, and in an earlier test by 38 in VN."}, "notes": ["The spectrum is that of independent particles, without local fields or spin–orbit coupling. The free electrons' damping isn't calculated, but taken as 0.1 eV. The transitions between bands are smeared by 0.1 eV, and their lifetimes, which would smooth peaks and dips, are left out.", "A reflectance is a flat surface's at normal incidence, and the colour is that of its mirror reflection in daylight. They and ε are means over polarisations. The film is free-standing and has that mean ε, and the sunlight is AM1.5G. The sphere is far smaller than the wavelength, and a value for a range is a mean over photon energy.", "r²SCAN puts the filled d bands of Cu too high, so any transitions from them begin too low, in a true metal by some tenths of an eV.", "The lowest plasmon is taken as the first energy at which ε₁ rises through zero with an ε₂ under 2, or under 5 if that zero is sharp. The strongest peak of energy loss can lie far higher. Over 8 eV ε₁ often grazes zero, so the plasmon can be many eV wide, and another zero could have counted. Its energy hasn't been tested against measurement."], "structure": {"cell": {"a": 6.73, "c": 3.66}, "sites": [["Hf", "4g", 0.17, 0.67, 0], ["Cu", "4h", 0.3717, 0.8717, 0.5], ["Al", "2b", 0, 0, 0.5]], "relaxed_in": "r²SCAN", "starting_structure": "a calculated one from the Alexandria database"}, "values": {"unscreened_plasma_energy_of_free_electrons_eV": 3.39, "least_unscreened_plasma_energy_over_polarisations_eV": 2.28, "polarisation_of_plasmon_and_onset": "along c", "lowest_plasmon_eV": 15.82, "interband_onset_eV": null, "reflectance_percent": {"450 nm": 54, "550 nm": 57, "633 nm": 58, "650 nm": 58}, "permittivity_at_633_nm": {"ε1": -1.4, "ε2": 24}, "interband_ε2": {"0.5 eV": 48, "0.75 eV": 48, "1 eV": 39, "1.25 eV": 33, "1.5 eV": 30, "2 eV": 24, "3 eV": 12, "5 eV": 7.7}, "plasmonic_quality_−ε1/ε2_at_633_nm": 0.06, "colour_CIELAB": {"L*": 80, "a*": 0, "b*": 3, "C*": 3}, "sunlight_absorbed_by_an_opaque_piece_percent": 40, "daylight_through_a_10_nm_film_percent": 22, "width_of_hyperbolic_range_eV": 0.0, "absorption_of_a_small_sphere_in_water_um2_per_um3": {"400 to 700 nm": 16, "700 to 1350 nm": 4.4}, "mean_interband_ε2_from_800_to_2500_nm": 38}, "ground_state": {"method": "r²SCAN", "program": "dft", "energy_above_hull_meV_per_atom": 22, "magnetic_order": "none"}, "notes_on_the_results": {"notes": ["The free electrons' plasma energy is 3.39 eV (2.3 across c and 4.9 along c). The plasmon is given for light polarised along c, where the crystal conducts best. That polarisation's ε₁ first rises through zero at 3.98 eV, but with an ε₂ of 5.3 that is too damped to count as a plasmon. The lowest zero that is sharp, or has little loss, is the plasmon at 15.82 eV.", "Up to 8 eV, the mean ε₂ of the transitions between bands has a local peak of 9.4 at 5.6 eV. For light polarised along c, the ε₂ of the transitions between bands is already over 1 at 0.3 eV, the lowest energy that is looked at, so no onset is given. A clear window, in which it stays under 1 just above the plasmon, is looked for only where the plasmon lies under 5 eV.", "At 633 nm, depending on the polarisation, it reflects 59% across c and 55% along c, a contrast of 4 points.", "Between 0.5 and 5 eV, a small sphere of it in water absorbs with its most prominent peak at 3.84 eV, where its cross-section for each volume is 57 μm² per μm³ and ε is −1.9 + 5.2i for the polarisation that absorbs most. The sphere's plasmon needs ε₁ near −3.5 and a small ε₂.", "From 0.31 eV to 1.95 eV, ε₁ is negative for one polarisation and positive for another, and that is the widest of several such stretches. But to count as hyperbolic it has to be larger in size than ε₂ in both, and no such range is 0.05 eV wide. Within that stretch it comes nearest at 0.64 eV, where ε is 25 + 48i across c and −35 + 44i along c."]}, "run_times": {"this_property": ["r²SCAN single point with independent-particle optics (10 atoms, 350 k-points, 175-point k-mesh for the optics, 166 bands, k·p interpolation between the k-points): 88 s on 4 vCPUs (AMD EPYC)."]}}